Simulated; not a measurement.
{"formula": "Y2CrAuC", "space_group": "P4/mmm", "property": "relaxed structure and formation energy", "method": {"name": "r²SCAN", "program": "dft", "known_error": "On magnetic metals in our tests, it missed measured formation enthalpies by 0.08 eV per atom and volumes by 2% on average. Its competing phases and elements may have used any of our builds. Put on one zero, their energies agreed within 0.13 meV per atom in nine of ten, but about one magnetic run in fifty ended in another state."}, "notes": ["A learned potential took the relaxation's first steps, and DFT finished it. No distortion of lower symmetry was looked for, except any that an order of spins or orbitals brings, so the crystal may be unstable against one.", "The values with spin–orbit coupling rest on a further run, with no atom moved and the spins started along c. All the others leave it out.", "The hull is built from a list of measured and predicted phases of these elements, in the same method. Most of those were relaxed by a learned potential and then loosely by DFT, which in a few left the potential's cell as it was.", "In our tests the cohesive energies of 22 transition metals missed by 0.4 eV per atom on average, and a compound carries its elements' errors in proportion.", "The states at the Fermi level are averaged over about 0.1 eV.", "Our list of phases has no other structure of this formula, so none was compared.", "r²SCAN puts the magnetic metals Cr, Fe and Co too low in energy beside many of their compounds, so one that has been made can seem unstable, most of all where that element is among its competing phases. In our tests, the formation energies of CoSb, Co₂P, Zr₂Co, HfCo₂, FeGe, FeSi and Cr₃Si lay about 0.1 to 0.2 eV per atom above measured ones, but those of Pt's alloys with Cr or Fe (CrPt₃, FePt, FePt₃ and Fe₃Pt) lay about as far below.", "r²SCAN can give a metal moments that are too large, or that the real one lacks, and can choose the wrong order."], "values": {"formation_energy_eV_per_atom": -0.547, "energy_above_hull_meV_per_atom": 32, "cohesive_energy_eV_per_atom": 5.1, "band_gap_eV": 0.0, "states_at_fermi_level_per_eV_per_atom": 0.34, "unenhanced_sommerfeld_coefficient_mJ_per_K2_per_mol_of_atoms": 0.79, "density_g_per_cm3": 7.55, "volume_Å3_per_atom": 19.3, "magnetic_order": "ferromagnetic", "kind_of_order_is_decided_in_this_method": true, "net_moment_μB_per_formula_unit": 2.56, "formation_energy_with_spin_orbit_eV_per_atom": -0.556, "band_gap_with_spin_orbit_eV": 0.0, "states_at_fermi_level_with_spin_orbit_per_eV_per_atom": 0.34, "dimensions_of_bonding": 3, "is_polar": false, "nearest_neighbours_Å": {"Cr–C": 1.94, "Y–C": 2.49, "Y–Au": 3.16}, "neighbours": {"Y": "2 C at 2.49 Å (180° apart), 4 Cr at 3.16 Å, 4 Au at 3.16 Å and 4 Y at 3.53 Å", "Cr": "2 C at 1.94 Å (180° apart), 8 Y at 3.16 Å and 4 Au at 3.53 Å", "Au": "8 Y at 3.16 Å and 4 Cr at 3.53 Å", "C": "2 Cr at 1.94 Å (180° apart) and 4 Y at 2.49 Å [CCr₂Y₄ octahedron]"}, "shortest_distances_of_other_pairs_Å": {"Cr–Cr": 3.88, "Au–Au": 3.88}, "lowest_mixture_of_other_formulas": [{"formula": "Y3CrC3", "space_group": "Cmcm", "share_of_atoms": 0.467, "formation_energy_eV_per_atom": -0.421, "structure_is_from": "Alexandria"}, {"formula": "YAu", "space_group": "Cmcm", "share_of_atoms": 0.4, "formation_energy_eV_per_atom": -0.957, "structure_is_from": "the Materials Project"}, {"formula": "Cr", "share_of_atoms": 0.133}], "energy_above_that_mixture_meV_per_atom": 32}, "structure": {"cell": {"a": 4.99, "c": 3.877}, "sites": [["Y", "2e", 0, 0.5, 0.5], ["Cr", "1a", 0, 0, 0], ["Au", "1c", 0.5, 0.5, 0], ["C", "1b", 0, 0, 0.5]], "relaxed_in": "r²SCAN", "before_relaxation": {"source": "a calculated one from the Alexandria database", "space_group": "P4/mmm", "cell": {"a": 5.004, "c": 3.872}, "sites": [["Y", "2e", 0, 0.5, 0.5], ["Cr", "1a", 0, 0, 0], ["Au", "1c", 0.5, 0.5, 0], ["C", "1b", 0, 0, 0.5]]}}, "notes_on_the_results": {"notes": ["The formation energy is relative to hcp Y (ferromagnetic in r²SCAN, unlike the real metal; the moments lower that metal by about 40 meV per Y atom), antiferromagnetic bcc Cr, fcc Au and graphite."]}, "run_times": {"relaxation_and_ground_state": ["The learned potential PET-OMat, first guess at the structure, which DFT may not use (5 atoms): 8 s on 4 vCPUs (AMD EPYC).", "r²SCAN single point, 13 runs: from 4 s (5 atoms, 96 k-points, spin-polarised) to 28 s (10 atoms, 224 k-points, spin-polarised, light settings) on 4 vCPUs, summing to 2.9 min.", "r²SCAN single point (20 atoms, 112 k-points, spin-polarised, light settings): 17 s on 16 vCPUs (AMD EPYC).", "r²SCAN relaxation (5 atoms, 384 k-points, spin-polarised, 5 steps): 9 s on 4 vCPUs (AMD EPYC).", "r²SCAN relaxation, 5 runs (spin-polarised): from 7 s (5 atoms, 882 k-points, 4 steps) to 15 s (10 atoms, 448 k-points, 3 steps) on 16 vCPUs (AMD EPYC), summing to 56 s.", "r²SCAN single point with band energies (5 atoms, 896 k-points, bands at 228 k-points, spin-polarised): 8 s on 16 vCPUs (AMD EPYC).", "r²SCAN single point with density of states (5 atoms, 250 k-points, 2,000-point k-mesh for the density of states, spin-polarised): 12 s on 4 vCPUs (AMD EPYC).", "r²SCAN+SOC single point with density of states (5 atoms, 250 k-points, 2,000-point k-mesh for the density of states): 15 s on 16 vCPUs (AMD EPYC).", "Together these used 39 vCPU-minutes."]}}